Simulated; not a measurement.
{"formula": "Zr3NiRh2", "space_group": "Cmmm", "property": "Bader charges", "method": {"name": "r²SCAN, with Bader's analysis of the density", "program": "our DFT code", "known_error": "In our tests on over 100 crystals, our DFT code's and VASP's mean charges of an element differed by 0.01 e in the median, and by about 0.3 e at most, in perchlorates, where our DFT code's match a calculation with all the electrons."}, "notes": ["Sites are numbered by element in the order of the structure's list, and are given only where an element's atoms differ by 0.05 e or more.", "A Bader charge is not an oxidation state: in a salt it's usually smaller, and in an alloy it also counts how the atoms share the space.", "Our own script averages the atoms' charges, and gives any maximum of the density on a bond between two like atoms of a non-metal or metalloid to those atoms.", "Electrons between the atoms, as in an electride, count as an atom's unless the density has a maximum there."], "values": {"mean_charges_e": {"Zr": 1.5, "Ni": -1.25, "Rh": -1.63}, "charges_of_unlike_sites_e": {"Zr1": 1.46, "Zr2": 1.53}, "mean_basin_volumes_Å3": {"Zr": 13.9, "Ni": 17.9, "Rh": 21.9}}, "structure": {"cell": {"a": 4.616, "b": 13.891, "c": 3.223}, "sites": [["Zr", "2a", 0, 0, 0], ["Zr", "4i", 0, 0.3381, 0], ["Ni", "2c", 0.5, 0, 0.5], ["Rh", "4j", 0, 0.1698, 0.5]], "relaxed_in": "r²SCAN", "starting_structure": "a calculated one from the Alexandria database"}, "ground_state": {"method": "r²SCAN", "program": "our DFT code", "energy_above_hull_meV_per_atom": 95, "magnetic_order": "none", "kind_of_order_is_decided_in_this_method": false}, "run_times": {"this_property": ["Our DFT code, r²SCAN single point with Bader charges (6 atoms, 864 k-points): 37 s on 4 vCPUs (Intel Xeon)."]}}